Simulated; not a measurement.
{"formula": "Cs3PrTb2S6", "space_group": "C2/m", "property": "electric field gradients and quadrupole couplings", "method": {"name": "r²SCAN+rVV10", "program": "our DFT code", "known_error": "In our tests on 74 crystals, 83 quadrupole couplings of various elements lay typically 10% from the measured ones, and within 25% four times in five, though small ones can be far off."}, "notes": ["The gradients are for atoms at rest. Vzz is the tensor's principal value of largest size. A coupling is the size of eQVzz/h, for the isotope's tabulated quadrupole moment Q (Stone, IAEA, INDC(NDS)-0833, 2021). A site's number counts its element's sites in the structure's order.", "Any hyperfine field from the 4f moments of Pr and Tb is left out.", "The remaining notes are on the crystal's structure and ground state.", "Pr and Tb are calculated as trivalent, with their 4f electrons held in the core, so those moments and levels are left out. Their PAW files are pslibrary's, regenerated with an added f projector that was set by agreement with VASP.", "The gap in r²SCAN+rVV10 is usually too narrow, but the 4f levels that are left out, above all Pr's and Tb's, can really lie inside a wide gap, and make the real one narrower still."], "structure": {"cell": {"a": 7.154, "b": 12.392, "c": 8.385, "beta": 106.52}, "sites": [["Cs", "2a", 0, 0, 0], ["Cs", "4g", 0, 0.3351, 0], ["Pr", "2d", 0, 0.5, 0.5], ["Tb", "4h", 0, 0.1668, 0.5], ["S", "4i", 0.2186, 0, 0.6851], ["S", "8j", 0.2336, 0.3284, 0.6859]], "relaxed_in": "r²SCAN+rVV10", "starting_structure": "a calculated one from the Alexandria database"}, "values": {"sites": {"Cs1": {"Vzz_1e21_V_per_m2": -16.7, "asymmetry": 0.03, "isotope": "133Cs", "quadrupole_coupling_size_MHz": 1.39, "highest_NQR_line_MHz": 0.297}, "Cs2": {"Vzz_1e21_V_per_m2": -16.6, "asymmetry": 0.01, "isotope": "133Cs", "quadrupole_coupling_size_MHz": 1.38, "highest_NQR_line_MHz": 0.295}, "Pr": {"Vzz_1e21_V_per_m2": null}, "Tb": {"Vzz_1e21_V_per_m2": null}, "S1": {"Vzz_1e21_V_per_m2": -0.38, "asymmetry": 0.74, "Vzz_axis": "at 86° to its shortest bond (to Tb)", "isotope": "33S", "quadrupole_coupling_size_MHz": 0.646, "highest_NQR_line_MHz": 0.351}, "S2": {"Vzz_1e21_V_per_m2": -0.37, "asymmetry": 0.6, "Vzz_axis": "towards a neighbouring Pr", "isotope": "33S", "quadrupole_coupling_size_MHz": 0.618, "highest_NQR_line_MHz": 0.327}}}, "ground_state": {"method": "r²SCAN+rVV10", "program": "our DFT code", "energy_above_hull_meV_per_atom": 6, "magnetic_order_without_4f_moments": "none"}, "notes_on_the_results": {"notes": ["In 10²¹ V/m², Vzz comes out as +6.21 (asymmetry 0.05) at Pr and +4.18 (asymmetry 0.03) at Tb. That isn't given as a value, since the 4f electrons are frozen as a round shell, which leaves out their own gradient.", "By Löwdin's projections, S1's p orbital along the axis of Vzz holds 1.59 electrons, and the two across it 1.60 each on average; S2's p orbital along the axis of Vzz holds 1.60 electrons, and the two across it 1.60 each on average. These counts move charge from anions to cations, so they compare only between sites with like neighbours, and to about 0.03 electron. In our tests an imbalance of under 0.2 electron followed the gradient poorly."]}, "run_times": {"this_property": ["Our DFT code, r²SCAN+rVV10 single point with electric field gradients (12 atoms, 108 k-points): 11 s on 16 vCPUs (Intel Xeon).", "Our DFT code, r²SCAN+rVV10 single point (12 atoms, 108 k-points): 14 s on 16 vCPUs (Intel Xeon).", "Together these used 6.7 vCPU-minutes."]}}